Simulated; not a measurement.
{"defect": "a vacancy of O", "place": "7.9 Å from the electrode's outer plane at interface 1, in the amorphous HfO₂", "stack": "amorphous HfO₂ between TaN(001) electrodes with 4.8 more O per nm²", "series": ["A vacancy of O, in a stack of amorphous HfO₂ between TaN(001) electrodes with 4.8 more O per nm², by its depth"], "model": "The clean cell has 313 atoms and an area of 126 Å², with sides of 11.2 and 11.2 Å. It repeats the electrode and the oxide with no vacuum, so it's a shorted capacitor with two interfaces, whose outer planes of metal are 19.8 Å apart. The electrode is 5 atomic planes of stoichiometric rock-salt TaN(001). It has r²SCAN's lattice. The oxide has 6 O atoms beyond its formula for each interface. So thin a glass lies partly in layers along the electrodes. The learned potential PET-MAD melted the oxide and cooled it over 19 ps to its bulk's density, with springs that kept the electrode whole and the layers from mixing. r²SCAN took the lowest of 3 such stacks, tried 14 local disturbances on it (none of the last round lowered it by over 0.06 eV), and relaxed its atoms and period. It is one model, and a real interface has many structures. A barrier comes from a straight line through the oxide's inner potentials, extended towards the metal, though in a glass they can bend. ", "method": "Plane-wave PAW DFT, with waves that fade out about a cutoff of 510 eV and end at 561, a shifted 2×2×1 k-mesh and 0.2 eV of Gaussian smearing, extrapolated to none. The meta-GGA r²SCAN and the screened hybrid HSE06 each relaxed all the atoms, and the meta-GGA LAK is a single point on r²SCAN's structures. Each functional's last run had a search for lower electronic states, and a free spin unless a note says otherwise. A hybrid gives the oxide the widest gap of these, and is the least suited to the metal. The learned potential PET-MAD relaxed 17 starts at this site. r²SCAN relaxed 2 of the resulting forms and the unrelaxed site, and then the lowest with its ions moved as for a higher and a lower charge. HSE06 began from r²SCAN's lowest, from any near rival of another charge, from the unrelaxed site, and with those moves if a level lay near the Fermi level. Before r²SCAN's lowest form was chosen, another learned potential relaxed 64 distortions of the best so far, which gave no new form to try. The lattice is the clean stack's. Every formation energy includes r²SCAN's step to a 4×4×1 mesh, which is −0.00 eV. The oxide's band edges are its bulk's in the same functional, lined up by the potential at its inner atoms. A glass's lie in the tails of its bands. The cell is neutral, so any charge on the defect comes from the electrodes, whose Fermi level sets it. Every value is for this cell's 8.0 × 10¹³ defects per cm², with no correction to a lone defect. Inside the oxide that density favours smaller charges, lowers a positive defect's levels and raises a negative one's. No value has vibrations or temperature.", "known_errors": "Against 10 measured barriers for electrons, in stacks with stoichiometric interfaces, HSE06 was 1.34 eV off on average (42% of their size), mostly too low. That failed our check, as it did no better between like cases than predicting no change. Against 8 measured barriers for electrons, in stacks with oxidised interfaces, HSE06 was 0.80 eV off on average (25% of their size), mostly too low. That failed our check, as it did no better between like cases than predicting no change. A defect's shift of the barrier had the measured sign in 9 of 9 cases in HSE06, as a median over sites, though 7 of those medians were under 0.1 eV. No formation energy or size of a shift was checked. Where this model's barriers differ from a real gate's, a defect inside the oxide can take another charge there, and its energy differs by about its charge times that. In r²SCAN, doubling the cell's area (at one k-point) lowered the formation energies of charged defects inside the oxide by 0.07 to 0.21 eV in HfO₂ (four cases, averaging 3.5% of their mean size) and by 0.4 to 0.5 eV in SiO₂ (three, 23%). It moved two in amorphous Al₂O₃ by −0.1 and +0.7 eV, the second of which had rebuilt the small cell's glass, and two at an interface by up to 0.06 eV. A harder search, from other random starts, agreed within 0.02 eV in 22 of 23 sampled cases, and lowered one O vacancy in a glass by 1.4 eV (23%). Both used only PET-MAD. Further starts from another learned potential lowered 5 of 50 cases by over 0.1 eV, by a median of 0.4 eV (19%) and up to 4.8, and the method says whether this case had those. No search annealed, so a lower form can still be missed, above all in a glass.", "notes": ["It's only metastable here: a relaxation in which the vacancy hopped or its surroundings rebonded gave a lower formation energy, of about 5.99 eV in r²SCAN."], "conventions": "A formation energy exchanges atoms with O₂ molecules. Edges and peaks count from the Fermi level, and the near atoms' places from the defect, with z rising through the oxide from interface 1 to 2. The barrier runs from the Fermi level to the oxide's conduction edge, and HSE06's is for its own relaxed stack. The bands' shift fades towards a far electrode because the two are shorted. A peak is one in the density of Kohn–Sham states on the oxide's atoms near the defect, between −5 and +2.8 eV, and isn't a charge transition level. An orbital of both spins that lay wholly on those atoms would count as two states. The defect's charge state counts from the clean site, and is inferred from the count of electrons, the spin and the electrode's gain of Bader electrons, where those agree. Other charge states are given if they were found within 0.7 eV in r²SCAN, or 0.35 in HSE06. The electrode's gain is a tenth to four fifths of the charge, since the oxide's polarisation offsets part of it, and its outer layer can take part. The energy of moving this site's O atom elsewhere is the vacancy's formation energy plus that of the O in its new place, in a separate cell with r²SCAN's structure, so the two don't interact. A negative scavenging energy means that the electrode's interior would take it. An O that is added at the interface often takes another's site and pushes that one along it or into the oxide, so its energy depends on this model's structure.", "the_site_in_the_clean_stack_in_r²SCAN": [{"atom": "O297", "bonds_angstrom": ["Hf 2.09", "Hf 2.09", "Hf 2.09", "Hf 2.25"], "bader_charge": -1.37}], "formation_energy_eV": {"HSE06": 5.96, "LAK": 5.98, "r²SCAN": 6.18}, "inferred_charge_state": {"HSE06": "0", "LAK": "0", "r²SCAN": "0"}, "scavenging_energies_eV": {"in a vacancy of N that the electrode already has": {"HSE06": 4.41, "LAK": 4.34, "r²SCAN": 4.27}}, "moving_its_O_to_the_nearer_interface_eV": {"HSE06": 2.76, "LAK": 2.6, "r²SCAN": 2.72}, "electron_barrier_of_the_clean_interface_eV": {"HSE06": 1.69, "LAK": 1.32, "r²SCAN": 1.32}, "agreement_of_the_functionals": {"formation_energy": "the same sign in all, with a spread of 0.22 eV, or 4% of its mean size"}, "relaxed_structure": {"HSE06": {"bonds_angstrom": {"Hf266": {"O225": 2.03, "O233": 2.04, "O154": 2.07, "O257": 2.07, "O264": 2.21}, "Hf148": {"O172": 2.06, "O196": 2.09, "O191": 2.1, "O300": 2.17, "O213": 2.25, "O225": 2.31}, "Hf133": {"O238": 2.05, "O182": 2.08, "O222": 2.1, "O303": 2.12, "O300": 2.16, "O226": 2.29}, "Hf269": {"O134": 2.0, "O265": 2.05, "O182": 2.12, "O191": 2.13, "O257": 2.25, "O145": 2.26}}, "distances_across_the_vacancy_angstrom": {"Hf148–Hf133": {"now": 3.18, "clean": 3.26}, "Hf133–Hf269": {"now": 3.29, "clean": 3.29}, "Hf148–Hf269": {"now": 3.28, "clean": 3.31}, "Hf266–Hf269": {"now": 3.33, "clean": 3.44}, "Hf266–Hf148": {"now": 3.32, "clean": 3.54}, "Hf266–Hf133": {"now": 3.51, "clean": 3.81}}, "new_bonds_between_host_atoms_angstrom": {"O155–Hf301": 2.57}, "broken_bonds_angstrom": {"O257–Hf301": 2.89}, "largest_move_of_a_host_atom_angstrom": {"within 5 Å": 0.34, "beyond": 0.16}, "near_atoms_angstrom": {"Hf266": [0.05, 0.77, 1.77], "Hf133": [-1.48, -0.99, -0.85], "Hf148": [1.68, -0.91, -0.58], "Hf269": [0.09, 1.84, -1.38], "O257": [-1.05, 2.03, 0.54], "O225": [1.98, 0.6, 1.15], "O182": [-0.43, 0.02, -2.33], "O300": [0.15, -2.42, -0.89], "O191": [1.98, 0.88, -1.65], "O233": [-0.48, -1.04, 2.55], "O226": [-2.61, -0.59, 1.1], "O238": [-2.85, 0.51, -1.08], "O196": [2.27, -2.11, 1.02], "O134": [1.14, 3.28, -0.48], "O264": [0.97, 2.72, 2.24], "O222": [-2.48, -2.7, -0.15], "O293": [-0.44, -3.34, 1.62], "O172": [2.48, -2.15, -2.01], "O303": [-2.13, -1.84, -2.68], "O154": [-0.75, 1.5, 3.54], "O213": [3.88, -0.51, -0.37], "O265": [-1.44, 2.97, -2.15], "O145": [0.63, 2.32, -3.53]}}, "r²SCAN": {"bonds_angstrom": {"Hf266": {"O225": 2.03, "O233": 2.04, "O154": 2.07, "O257": 2.08, "O264": 2.21}, "Hf148": {"O172": 2.05, "O196": 2.1, "O191": 2.11, "O300": 2.17, "O213": 2.27, "O225": 2.28}, "Hf133": {"O238": 2.05, "O182": 2.09, "O222": 2.1, "O303": 2.12, "O300": 2.16, "O226": 2.28}, "Hf269": {"O134": 2.0, "O265": 2.05, "O182": 2.12, "O191": 2.15, "O257": 2.24, "O145": 2.24}}, "distances_across_the_vacancy_angstrom": {"Hf148–Hf133": {"now": 3.17, "clean": 3.26}, "Hf133–Hf269": {"now": 3.3, "clean": 3.3}, "Hf148–Hf269": {"now": 3.27, "clean": 3.31}, "Hf266–Hf269": {"now": 3.33, "clean": 3.44}, "Hf266–Hf148": {"now": 3.3, "clean": 3.52}, "Hf266–Hf133": {"now": 3.49, "clean": 3.8}}, "broken_bonds_angstrom": {"O257–Hf301": 2.89}, "largest_move_of_a_host_atom_angstrom": {"within 5 Å": 0.36, "beyond": 0.19}}}, "electrons": {"HSE06": {"oxide_edges_nearest_the_defect_in_the_clean_stack_eV": {"valence": -3.92, "conduction": 1.63}, "those_edges_as_the_layer_of_defects_shifts_them_eV": {"valence": -3.95, "conduction": 1.6}, "peaks_that_it_adds_in_that_gap": [{"eV": -1.44, "state": "filled", "states_on_the_near_atoms": 1.8, "mostly_on": ["Hf148", "Hf133", "Hf266", "Hf269"]}, {"eV": 1.46, "state": "empty", "states_on_the_near_atoms": 1.6, "mostly_on": ["Hf148", "Hf269", "Hf266", "Hf133"]}], "bader_electrons_gained_by_the_electrode": 0.0, "bader_charges": {"Hf266": 2.51, "Hf148": 2.09, "Hf133": 2.44, "Hf269": 2.63}, "their_changes_from_the_clean_stack": {"Hf266": -0.25, "Hf148": -0.63, "Hf133": -0.28, "Hf269": -0.14}, "spin_on_the_near_atoms_muB": 0.0, "shift_of_the_oxide's_bands_eV_by_distance_from_that_interface": {"4 Å": -0.01, "7 Å": -0.02, "11 Å": -0.03, "13 Å": -0.02, "16 Å": -0.02}}, "LAK": {"oxide_edges_nearest_the_defect_in_the_clean_stack_eV": {"valence": -3.33, "conduction": 1.25}, "those_edges_as_the_layer_of_defects_shifts_them_eV": {"valence": -3.36, "conduction": 1.22}, "peaks_that_it_adds_in_that_gap": [{"eV": -1.28, "state": "filled", "states_on_the_near_atoms": 1.7, "mostly_on": ["Hf148", "Hf133", "Hf266", "Hf269"]}, {"eV": 1.12, "state": "empty", "states_on_the_near_atoms": 1.3, "mostly_on": ["Hf148", "Hf269", "Hf266"]}], "bader_electrons_gained_by_the_electrode": -0.01, "bader_charges": {"Hf266": 2.51, "Hf148": 2.05, "Hf133": 2.46, "Hf269": 2.66}, "their_changes_from_the_clean_stack": {"Hf266": -0.24, "Hf148": -0.67, "Hf133": -0.28, "Hf269": -0.13}, "spin_on_the_near_atoms_muB": 0.0, "shift_of_the_oxide's_bands_eV_by_distance_from_that_interface": {"4 Å": -0.01, "7 Å": -0.02, "11 Å": -0.02, "13 Å": -0.01, "16 Å": -0.01}}, "r²SCAN": {"oxide_edges_nearest_the_defect_in_the_clean_stack_eV": {"valence": -3.19, "conduction": 1.25}, "those_edges_as_the_layer_of_defects_shifts_them_eV": {"valence": -3.22, "conduction": 1.23}, "peaks_that_it_adds_in_that_gap": [{"eV": -1.09, "state": "filled", "states_on_the_near_atoms": 1.7, "mostly_on": ["Hf148", "Hf133", "Hf266", "Hf269"]}, {"eV": 1.08, "state": "empty", "states_on_the_near_atoms": 1.3, "mostly_on": ["Hf148", "Hf269", "Hf266"]}], "bader_electrons_gained_by_the_electrode": -0.01, "bader_charges": {"Hf266": 2.44, "Hf148": 2.09, "Hf133": 2.39, "Hf269": 2.59}, "their_changes_from_the_clean_stack": {"Hf266": -0.27, "Hf148": -0.59, "Hf133": -0.29, "Hf269": -0.14}, "spin_on_the_near_atoms_muB": 0.0, "shift_of_the_oxide's_bands_eV_by_distance_from_that_interface": {"4 Å": -0.01, "7 Å": -0.02, "11 Å": -0.03, "13 Å": -0.01, "16 Å": -0.01}}}, "run_times": ["search of the defect's forms with the learned potential PET-MAD, 5 runs (312 to 314 atoms): 271 to 1,136 s each on 16 vCPUs (AMD EPYC, Intel Xeon).", "relaxation with r²SCAN, 21 runs (312 to 314 atoms): 172 to 2,700 s each on 32 vCPUs (AMD EPYC, Intel Xeon).", "single point with r²SCAN, 12 runs (312 to 314 atoms): 462 to 2,723 s each on 32 vCPUs (AMD EPYC, Intel Xeon).", "relaxations with a learned potential, and not DFT, 5 runs (312 to 314 atoms): 10 to 14 s each on one shared H100.", "single point with HSE06, 6 runs (312 to 314 atoms): 287 to 402 s each on one H200.", "relaxation with HSE06, 5 runs (312 to 313 atoms): 64 to 290 s each on one H200.", "single point with HSE06 (313 atoms): 336 s on one H100.", "single point with LAK, 6 runs (312 to 314 atoms): 1,444 to 4,454 s each on 32 vCPUs (AMD EPYC, Intel Xeon).", "survey of an interstitial's places with the learned potential PET-MAD, 2 runs (314 atoms): 251 to 405 s each on 16 vCPUs (AMD EPYC).", "single point with PBEsol, 5 runs (312 to 314 atoms): 758 to 2,177 s each on 32 vCPUs (AMD EPYC)."]}